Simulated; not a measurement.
{"film": "Pt", "face": "Pt(111)", "precursor": "Pt(MeCp)(CH3)3", "co_reactants": ["HCHO"], "abbreviations": {"MeCpH": "1-methylcyclopentadiene, C6H8", "MeCp": "methylcyclopentadienyl, C6H7"}, "about": "A calculated cycle of thermal atomic layer deposition (ALD), in growth on one face of the film itself, so it says nothing of nucleation on another material. Its values are calculated, and use a measurement only where they say so. The precursor and the process may never have been tried, and volatility wasn't calculated. * marks an adsorbed species, (g) a gas and (s) a solid. Formulas show which atoms are joined, and no multiple bonds.", "caveat": "In rev-vdW-DF2's tests of this slab with Cl, CO and an adatom, a finer k-mesh than the energies' moved an energy of adsorption by up to 0.02 eV (1.5%), a wider cell (where the site was the same) by 0.03 eV (1.7%), and more held layers by 0.04 eV (2.7%), where the percentages are of those energies' mean size.", "series": ["Thermal ALD on Pt(111) with HCHO, in which the metal's precursor changes", "Thermal ALD on Pt(111) from Pt(MeCp)(CH3)3, in which the co-reactant changes", "Thermal ALD from Pt(MeCp)(CH3)3 and HCHO, in which the film or its face changes"], "conditions": "Pt(MeCp)(CH3)3 at 10 Pa for 2 s, then HCHO at 100 Pa for 10 s, each followed by 5 s in vacuum.", "method": {"slab": "The slab was cut from the crystal at rev-vdW-DF2's lattice (a = 3.954 Å), and is 6.8 Å thick, with its lowest 50% of atoms held.", "dft": "Plane-wave PAW DFT in our DFT code. Each adsorbed fragment and each step was calculated alone on a slab about 11 to 14 Å wide. Learned potentials proposed poses and paths, and rev-vdW-DF2 gave the structures and the adsorbates' harmonic vibrations. r²SCAN+rVV10, optB88-vdW and RPBE are single points on those. optB88-vdW is close kin to rev-vdW-DF2, so their agreement shows little. RPBE has no dispersion, and can leave a molecule unbound on those structures, which acts as a false barrier to its landing, so its kinetics means little for bulky precursors.", "network": "The steps were listed by rule: the loss of each ligand, the scissions of small fragments, chosen transfers of H and of ligands, and the ways to volatile products. A step outside that list may be faster. A metal complex or silane that any of our cycles doses is taken only in the pose in which it lands, even where a step makes it on the face. Some have a form that is lower by 0.2 to about 2 eV, so such a step can be far too slow. A larger ligand breaks down only by the one or two routes that a rough search with the learned potential PET-MAD found easiest, and takes H in one order. That choice matters: for one Ru precursor, adding other cycles' carbon fragments cut the growth 7 to 600 times, and the precursor's own deposition thousands of times.", "rates": "Harmonic transition-state theory, on the adsorbates' own modes less a saddle's lowest, with those under 50 cm⁻¹ raised to that, and ideal gases with their full entropy. There's no tunnelling, and equivalent paths count once. Diffusion and a molecule's landing in its adsorbed state are assumed to have no barrier. An atom joins or leaves a solid, with no barrier, as a bare adatom. On a flat face a lone one usually lies well above the solid, so the last ligand may leave more easily at a real step or island. A metal atom can also do so with one of the face's O, as at a kink, and in a further run with one halogen. Either can give etching, which may or may not be real. Where DFT's layers of a compound film's own elements, or of Al or Zn, gather into islands, atoms also pass straight between those and the solids, which can speed etching as well as growth, though a step's values are a lone adatom's. Other atoms first have to leave theirs.", "simulation": "Our own mean-field rate equations, with 15 sites a nm² and nothing fitted to measurements, ran from the clean face for up to 100 cycles. Residues can go on building up for thousands, so even a growth that isn't marked as still changing may later fall, or stop. By-products never return, one with a metal, Si or B but no C or H leaves no faster than its vapour pressure in that functional allows (where it isn't also a reactant, and the calculated solids and 100 Pa of O2 can make it up; RPBE's is often many powers of ten above the others', and can give false etching), and the face keeps its structure. In a cycle, residues stay on top and block the face, and a solid that their chemical potentials favour is only noted. The precursor was also run by itself, on the steps that all its cycles on this face share, and once more with its metal's carbides, nitrides, oxides and phosphides free to grow and one atomic layer of the film within reach. Any carbon of its own can also become graphite, with no barrier, in a third such run, and in no other. In those three its own O, and its N except on a nitride, are crowded as its other fragments are. No other solid has a surface of its own, so the model can miss the growth of an oxide that ends a real window. The cycles ended sooner only where they repeated exactly, or were very slow to integrate. Any others are marked as still changing if their deposit varied by over 5% plus 0.005 atoms a nm² in the last 30, unless they swing. A swing's mean can depend on the time steps. Bare foreign adatoms that are under 1e-20 a site name no solid, unless the face also holds islands of them, or bare carbon chains.", "crowding": "A fragment's binding weakens as in DFT's layers of it, or of one with the same two or more atoms other than H, and steeply beyond the densest, which a small cell can make too sharp for a large ligand. Any other, and NH3, is raised by the layer's spreading pressure times its van der Waals footprint, and if it's volatile by at most its binding. Any attraction in DFT's layers is left out, unless single atoms gather into islands. A gas with a calculated vapour pressure counts as volatile above 1e-4 Pa, a sharp switch that can itself start or stop the growth. Only this cycle's own layers lend their curves, so another cycle on this face may crowd the same fragment differently. A molecule that may lie on top of the layer takes almost no room, so one that evaporates slowly can pile up past a layer. A metal complex's saddle is raised as its reactants are, and any other by the mean of its two sides. There are no hydrogen bonds between unlike species, so NH3 and H2O are hindered too much. In 5678 of our rev-vdW-DF2 calculations of a fragment or a saddle in a layer of another, made after this rule was chosen, the mean rise was 0.52 eV, and 0.80 eV by this rule, whose mean error was 0.50 eV (77% of the rises' mean size). 40% of those layers were of O, CO, Cl or F, and 75% on pure metals. A full layer can jam, since a step's products need their whole size in it, which can give a false lack of growth. Growth can be very sensitive to those sizes: making one residue 7% smaller cut one cycle's a hundredfold, and giving fragments that differ only in H their own sizes, in place of one, moved some onsets by over 200 K, in several functionals alike. The model also assumes that H crowds only H, that bare metal atoms crowd only each other, that a co-reactant's own O, N, halogen, Si, B, Al or Zn species crowd only each other (but for O beside a halide or oxide precursor), and that all the rest crowd each other. In DFT's layers those groups do crowd each other. The assumption stands in for a real layer's defects and for reactions on top of it, so the groups' amounts can add up to more than a real face holds. One further run has a single group. Where a layer was calculated in two cells, and its lone fragment binds more strongly in the wider one than in the narrower, that gain is left out, as is any smaller repulsion."}, "checks_against_measurements": ["This model missed our pass mark against published processes (70% of each outcome right, and temperatures within 50 K, better than guessing their median and 75% in order). So did an earlier version, whose cases guided its changes. It ran at its own doses, on flat faces, and is fitted to no case, but wasn't built blind to any. Growth counted, self-limited or not, at any temperature that the paper tried, unless one foreign solid stayed favoured. The figures are rev-vdW-DF2's. Its new cases are too few for a pass. Of 6 processes that grew the metal, it grew it in 3, but all of those are just old cases with one more dose. In 6 that grew an oxide or a nitride, it grew no metal, but nothing else either. For 7 precursors, its temperatures of decomposition were a mean 219 K from the published ones (42% of the absolute temperature; +162 K with its sign), or 120 K (23%; +40 K) if their carbon can become graphite, against 85 K for guessing their median. Many of the published ones are only upper bounds, and one is disputed. On the old cases, which are no test of the changes, it grew the metal in 19 of the 24 that did (RPBE in 4, and rev-vdW-DF2 in 2 if every adsorbate crowds every other), and wrongly in 3 of the 11 that didn't. It was off by 78 K (16%; +58 K) in 18 lowest reported temperatures of growth, against 47 K for guessing, and by 267 K (50%; +255 K) in 8 of decomposition, or 126 K (24%; +37 K) with graphite, against 86 K. Temperatures outside 50 to 650 °C count as those ends, and without graphite 9 of the 15 precursors didn't decompose below 650 °C. Most of the processes that grew the metal burn the ligands of Ru, Rh or Ir, and none confirms the model's growth from a chloride, or of a silicide or an aluminide.", "The model also missed our pass mark on published processes for Co, Cu, Ni, Pt, W and four nitrides, with no silicide or aluminide among them. They were listed beforehand, but the model was then changed after runs on closely related cycles, and a few weren't calculated. In rev-vdW-DF2 it grew the metal in 13 of 15 that did (7 if every adsorbate crowds every other, and 4 in RPBE), though two of those were only a Cu precursor's own decomposition. The count stayed at 13 until more of nitrogen's steps were added, which made it 14, but that came after these results had been seen, so the gain is no test. It grew the metal in just 2 of 12 more that had been set aside as poorer tests. It grew a conducting nitride in 2 of 10 that did, and only from 450 °C. Of 28 that gave an oxide, another nitride or nothing, it wrongly grew the conductor in 11 (4 with that crowding), and nothing in 14. With O₂ or O₃ as the only co-reactant, all 12 processes of Co, Cu, Ni and W really gave oxides, but it gave the metal in 7. It was off by a mean 122 K (23% of the absolute temperature; +89 K with its sign) in 11 lowest reported temperatures of growth, most of all on the nitrides, against 79 K for guessing their median. In 11 temperatures of decomposition, many only bounds and none on Cu or Ni, it was off by 264 K (51%; +264 K), or 135 K (26%; +84 K) with graphite, against 66 K. Those figures count as 650 °C the 2 that didn't grow below that, and the 7 that didn't decompose (1 with graphite).", "Against the tabulated enthalpies of 26 whole reactions of 12 precursors (halides, carbonyls and RuO₄), for each molecule of precursor, the mean absolute error was 1.57 eV (47% of the mean size) in rev-vdW-DF2, 1.59 (47%) in r²SCAN+rVV10, 1.94 (57%) in optB88-vdW and 1.76 (52%) in RPBE. Every one was too far uphill in every method, so the methods' spread doesn't show this error. VASP repeated three of them in all but RPBE, and was a further 0.05 to 0.36 eV uphill (2% to 13% of the error). In rev-vdW-DF2, 93 differences between them of over 0.3 eV (5.1 on average) were 15% off, and 95% had the right sign. So rev-vdW-DF2 missed our pass mark (0.5 eV and 15%). For 3 that burn two precursors' ligands, the mean absolute error was 5.53 eV (8.9% of the mean size) in rev-vdW-DF2, 4.46 (7.1%) in r²SCAN+rVV10, 5.67 (9.1%) in optB88-vdW and 4.88 (7.8%) in RPBE. So rev-vdW-DF2 missed our pass mark (the same).", "Against 15 barriers of small molecules on Ru, Rh, Ir and NiAl, derived from measurements (three are those of functionals that match molecular beams, one of them RPBE), the mean absolute error was 0.41 eV (46% of the mean size) in rev-vdW-DF2, 0.50 (55%) in r²SCAN+rVV10, 0.35 (39%) in optB88-vdW and 0.16 (18%) in RPBE. On average rev-vdW-DF2 put the 7 from the gas 0.56 eV (77%) too low, the 5 splittings on the surface 0.29 eV (31%) too low and the 3 recombinations 0.28 eV (22%) too high. In rev-vdW-DF2, 29 differences between them of over 0.2 eV (0.87 on average) were 58% off, and 86% had the right sign. So rev-vdW-DF2 missed our pass mark (0.2 eV and 25%, with differences under 50% off and 85% right in sign). RPBE met it. Trends between faces are barely tested. No measured case had a halogen, a precursor or a large ligand, or was on Mo or a silicide.", "Against 9 binding energies of H, O and small molecules on Ru, Rh and Ir, derived from measurements, the mean absolute error was 0.33 eV (29% of the mean size) in rev-vdW-DF2, 0.49 (43%) in r²SCAN+rVV10, 0.33 (29%) in optB88-vdW and 0.29 (25%) in RPBE. In rev-vdW-DF2, all of them were too strong. RPBE's error is mostly that of NH₃ and two alkanes, which it binds too weakly or not at all. In rev-vdW-DF2, 7 differences between them of over 0.2 eV (0.61 on average) were 25% off, and 100% had the right sign. So rev-vdW-DF2 missed our pass mark (0.2 eV and 25%, with differences under 50% off and 85% right in sign). Trends between faces are barely tested. No measured case had a halogen, a precursor or a large ligand, or was on Mo or a compound."], "this_network": {"fragments": 72, "steps": {"with a saddle": 99, "with no saddle on their lowest proposed path": 4, "with an estimated top": 3, "left out for want of a value": 1}, "layers": 11, "left_out": ["CH3OH* → CH3* + OH*"]}, "how_steps_are_given": "Each functional's list is the reaction energy and the barrier (electronic, in eV), and log10 of the rate constant per second at 200, 300 and 400 °C. All are for the bare face, and count from reactants that lie apart, so crowding changes them. A rate is the constant times each reactant's coverage, and a landing's is for one site at its dose's pressure. The bonds and the prefactor are rev-vdW-DF2's, and the prefactor goes with the electronic barrier at 300 °C. The lists of fastest steps rank only scissions, chosen transfers and desorption, and not additions or most other reverse steps, which may be faster.", "cycle": {"simulation": "rev-vdW-DF2's at 575 °C", "outcome": "self-limited growth, with solid C favoured", "its last cycle's balance for each Pt atom, to two figures, without traces but with side reactions, which an endless supply of gas can make huge": "Pt(MeCp)(CH3)3(g) + 350000 HCHO(g) → Pt(s) + 0.76 cyclo[C(CH2)CHCHCHCH](g) + 2.2 C2H2(g) + 350000 CO(g) + 350000 H2(g)", "route": "One closed route along that cycle's net flows, for one unit of Pt. Others run beside it, so its net reaction needn't be the balance.", "net": {"reaction": "Pt(MeCp)(CH3)3(g) + 3/4 HCHO(g) → Pt(s) + cyclo[C(CH2)CHCHCHCH](g) + 3/2 C2H2(g) + 3/4 CO(g) + 17/4 H2(g)", "electronic energy, and free energy at 200, 300 and 400 °C with each gas at 1 bar, in eV": {"rev-vdW-DF2": [5.12, 0.65, -0.08, -0.82], "r²SCAN+rVV10": [5.75, 1.28, 0.55, -0.19], "optB88-vdW": [4.95, 0.47, -0.26, -1.0], "RPBE": [4.76, 0.29, -0.44, -1.18]}, "agreement": "The functionals disagree on the sign at 300 °C, where they differ by up to 0.99 eV, or 298% of its mean size.", "by_other_methods": {"about": "Enthalpy at 298 K, partly from measurement. The gases and the solid's free atoms are in each method, in Gaussians, with rev-vdW-DF2's vibrations. The atoms condense by their elements' measured enthalpies of sublimation (CRC Handbook, 2000), and a compound forms from its elements in rev-vdW-DF2. It has no spin–orbit coupling, whose lowering of a heavy atom would put deposition further downhill. No rate or simulation uses it. Against the tabulated enthalpies of 12 reductions of gaseous halides and oxides by H₂, the mean absolute error was 0.46 eV (20% of the mean size) in ωB97M-V, 0.55 (23%) in ωB97M(2) and 0.35 (15%) in CCSD(T). So ωB97M-V missed our pass mark (0.5 eV and 15%). On the 26 reactions by which the slabs' methods were checked, the mean absolute error was 0.72 eV (21% of the mean size) in ωB97M-V, 0.85 (25%) in ωB97M(2) and 0.32 (9.4%) in CCSD(T). On the 3 that burn ligands, the mean absolute error was 1.68 eV (2.7% of the mean size) in ωB97M-V, 1.68 (2.7%) in ωB97M(2) and 0.32 (2.1%) in CCSD(T) (on the 1 that gave a value). No scored case had Rh or Ir.", "enthalpy_at_25_°C_eV": {"CCSD(T)": 3.87, "ωB97M-V": 3.77, "ωB97M(2)": 4.25}}}, "doses": [{"dose": "Pt(MeCp)(CH3)3", "sum": "Pt(MeCp)(CH3)3(g) → Pt(s) + cyclo[C(CH2)CHCHCHCH](g) + 3/4 CCHCHC* + 17/4 H2(g)", "steps": [{"step": "Pt(MeCp)(CH3)3(g) → Pt(MeCp)(CH3)3*", "rev-vdW-DF2": [-1.46, 0.0, 3.7, 3.6, 3.6], "r²SCAN+rVV10": [-1.87, 0.0, 3.7, 3.6, 3.6], "optB88-vdW": [-1.49, 0.0, 3.7, 3.6, 3.6], "RPBE": [0.25, 0.25, -5.0, -4.4, -4.0]}, {"step": "Pt(MeCp)(CH3)3* → Pt(CH3)3* + (MeCp)*", "rev-vdW-DF2": [-2.26, 0.48, 8.1, 8.9, 9.5], "r²SCAN+rVV10": [-2.55, 0.44, 8.6, 9.3, 9.8], "optB88-vdW": [-2.19, 0.44, 8.6, 9.3, 9.8], "RPBE": [-1.66, 6.4, 7.5, 8.3], "bonds_at_the_saddle": "Pt–C 3.25 Å", "log10_prefactor": 13.1}, {"step": "(MeCp)* → cyclo[C(CH2)CHCHCHCH]* + H*", "rev-vdW-DF2": [-0.33, 0.77, 6.5, 7.7, 8.6], "r²SCAN+rVV10": [-0.47, 0.73, 6.9, 8.0, 8.8], "optB88-vdW": [-0.24, 0.86, 5.5, 6.9, 7.9], "RPBE": [-0.11, 0.94, 4.6, 6.1, 7.2], "bonds_at_the_saddle": "C–H 1.46 Å", "log10_prefactor": 14.4}, {"step": "cyclo[C(CH2)CHCHCHCH]* → cyclo[C(CH2)CHCHCHCH](g)", "rev-vdW-DF2": [3.35, 3.35, -16.3, -10.2, -5.9], "r²SCAN+rVV10": [3.96, 3.96, -22.7, -15.5, -10.4], "optB88-vdW": [3.15, 3.15, -14.1, -8.4, -4.4], "RPBE": [1.54, 1.54, 3.1, 5.8, 7.7], "log10_prefactor": 19.3}, {"step": "Pt(CH3)3* → Pt(CH3)2* + CH3*", "rev-vdW-DF2": [-0.18, 0.66, 6.1, 7.2, 8.0], "r²SCAN+rVV10": [-0.26, 0.62, 6.6, 7.6, 8.3], "optB88-vdW": [-0.16, 0.71, 5.6, 6.8, 7.7], "RPBE": [-0.17, 0.88, 3.8, 5.3, 6.4], "bonds_at_the_saddle": "Pt–C 2.17 Å", "log10_prefactor": 13.0}, {"step": "Pt(CH3)2* → Pt(CH3)* + CH3*", "note": "Its lowest proposed path had no saddle. Any further barrier is the height of a pose on that path over the lowest one.", "rev-vdW-DF2": [-0.04, 0.41, 8.5, 9.1, 9.6], "r²SCAN+rVV10": [-0.14, 0.34, 9.2, 9.8, 10.2], "optB88-vdW": [-0.01, 0.45, 8.0, 8.8, 9.3], "RPBE": [0.06, 0.61, 6.4, 7.4, 8.2], "log10_prefactor": 12.8}, {"step": "Pt(CH3)* → Pt* + CH3*", "note": "Its lowest proposed path had no saddle. Any further barrier is the height of a pose on that path over the lowest one.", "rev-vdW-DF2": [0.22, 5.6, 6.7, 7.5], "r²SCAN+rVV10": [0.2, 5.6, 6.8, 7.6], "optB88-vdW": [0.18, 5.6, 6.8, 7.5], "RPBE": [0.38, 0.86, 3.3, 4.8, 5.9], "log10_prefactor": 12.4}, {"step": "CH3* → CH2* + H*", "times": "3", "rev-vdW-DF2": [0.09, 0.7, 5.6, 6.7, 7.5], "r²SCAN+rVV10": [-0.02, 0.63, 6.4, 7.3, 8.0], "optB88-vdW": [0.22, 0.83, 4.2, 5.6, 6.5], "RPBE": [0.28, 0.88, 3.7, 5.2, 6.2], "bonds_at_the_saddle": "C–H 1.54 Å", "log10_prefactor": 12.9}, {"step": "CH2* → CH* + H*", "times": "3", "rev-vdW-DF2": [-0.62, 0.18, 12.1, 12.3, 12.4], "r²SCAN+rVV10": [-0.77, 0.08, 13.0, 13.1, 13.1], "optB88-vdW": [-0.5, 0.28, 11.0, 11.3, 11.6], "RPBE": [-0.52, 0.27, 11.2, 11.5, 11.7], "bonds_at_the_saddle": "C–H 1.35 Å", "log10_prefactor": 13.9}, {"step": "CH* → C* + H*", "times": "9/4", "rev-vdW-DF2": [0.46, 1.2, 1.6, 3.6, 5.1], "r²SCAN+rVV10": [0.29, 1.1, 2.6, 4.5, 5.8], "optB88-vdW": [0.55, 1.3, 0.5, 2.8, 4.4], "RPBE": [0.61, 1.36, -0.1, 2.2, 3.9], "bonds_at_the_saddle": "C–H 1.54 Å", "log10_prefactor": 14.2}, {"step": "CH* + C* → CHC*", "times": "3/4", "rev-vdW-DF2": [0.85, 1.52, -3.2, -0.4, 1.6], "r²SCAN+rVV10": [1.0, 1.57, -3.8, -0.9, 1.2], "optB88-vdW": [0.84, 1.59, -4.0, -1.1, 1.0], "RPBE": [0.84, 1.65, -4.6, -1.5, 0.6], "bonds_at_the_saddle": "C–C 1.52 Å", "log10_prefactor": 13.0}, {"step": "CHC* + H* → C2H2*", "times": "3/4", "rev-vdW-DF2": [-0.66, 5.6, 6.9, 7.7], "r²SCAN+rVV10": [-0.5, 0.74, 4.6, 6.0, 7.0], "optB88-vdW": [-0.78, 0.61, 5.9, 7.1, 8.0], "RPBE": [-0.79, 0.6, 6.1, 7.2, 8.0], "bonds_at_the_saddle": "C–H 1.58 Å", "log10_prefactor": 12.5}, {"step": "C2H2* + C* → CHCHC*", "times": "3/4", "rev-vdW-DF2": [0.11, 1.41, -1.6, 1.0, 2.8], "r²SCAN+rVV10": [0.22, 1.59, -3.5, -0.6, 1.5], "optB88-vdW": [0.08, 1.36, -1.1, 1.4, 3.2], "RPBE": [0.05, 1.35, -0.9, 1.5, 3.3], "bonds_at_the_saddle": "C–C 2.11 Å", "log10_prefactor": 13.4}, {"step": "CHCHC* + C* → CCHCHC*", "times": "3/4", "rev-vdW-DF2": [-0.48, 1.35, -1.1, 1.4, 3.2], "r²SCAN+rVV10": [-0.31, 1.56, -3.3, -0.5, 1.5], "optB88-vdW": [-0.5, 1.33, -0.9, 1.5, 3.3], "RPBE": [-0.54, 1.31, -0.7, 1.7, 3.4], "bonds_at_the_saddle": "C–C 2.19 Å", "log10_prefactor": 13.3}, {"step": "2 H* → H2*, with no saddle by assumption", "times": "17/4", "note": "Many starts of H2* fell apart as they relaxed on the learned potential PET-MAD, so the simulation lets it split and rejoin with no saddle, beside any path that has one. DFT didn't test that.", "reaction_energy_eV": {"rev-vdW-DF2": 0.86, "r²SCAN+rVV10": 1.13, "optB88-vdW": 0.69, "RPBE": 0.65}}, {"step": "H2* → H2(g)", "times": "17/4", "rev-vdW-DF2": [0.06, 0.06, 11.6, 11.6, 11.5], "r²SCAN+rVV10": [0.08, 0.08, 11.4, 11.4, 11.3], "optB88-vdW": [0.07, 0.07, 11.5, 11.5, 11.4], "RPBE": [-0.04, 0.0, 12.7, 12.4, 12.3], "log10_prefactor": 12.1}, {"step": "Pt* → Pt(s)", "reaction_energy_eV": {"rev-vdW-DF2": -1.16, "r²SCAN+rVV10": -1.13, "optB88-vdW": -1.11, "RPBE": -1.03}}]}, {"dose": "HCHO", "sum": "3/4 CCHCHC* + 3/4 HCHO(g) → 3/2 C2H2(g) + 3/4 CO(g)", "steps": [{"step": "CCHCHC* → CHCHC* + C*", "times": "3/4", "rev-vdW-DF2": [0.48, 1.83, -5.7, -2.4, 0.0], "r²SCAN+rVV10": [0.31, 1.87, -6.2, -2.8, -0.3], "optB88-vdW": [0.5, 1.83, -5.7, -2.4, 0.0], "RPBE": [0.54, 1.85, -6.0, -2.6, -0.2], "bonds_at_the_saddle": "C–C 2.19 Å", "log10_prefactor": 13.7}, {"step": "CHCHC* → C2H2* + C*", "times": "3/4", "rev-vdW-DF2": [-0.11, 1.31, -0.1, 2.3, 3.9], "r²SCAN+rVV10": [-0.22, 1.37, -0.7, 1.8, 3.5], "optB88-vdW": [-0.08, 1.28, 0.2, 2.5, 4.1], "RPBE": [-0.05, 1.3, 0.0, 2.3, 4.0], "bonds_at_the_saddle": "C–C 2.11 Å", "log10_prefactor": 13.8}, {"step": "HCHO(g) → HCHO*", "times": "3/4", "rev-vdW-DF2": [-0.72, 0.0, 5.2, 5.1, 5.1], "r²SCAN+rVV10": [-1.04, 0.0, 5.2, 5.1, 5.1], "optB88-vdW": [-0.66, 0.0, 5.2, 5.1, 5.1], "RPBE": [0.12, 0.12, -1.4, -0.9, -0.6]}, {"step": "HCHO* → HCO* + H*", "times": "3/4", "rev-vdW-DF2": [-0.7, 0.16, 12.1, 12.2, 12.3], "r²SCAN+rVV10": [-0.68, 0.19, 11.8, 12.0, 12.1], "optB88-vdW": [-0.68, 0.2, 11.7, 11.9, 12.1], "RPBE": [-0.94, 0.12, 12.5, 12.6, 12.6], "bonds_at_the_saddle": "C–H 1.22 Å", "log10_prefactor": 13.7}, {"step": "HCO* → CO* + H*", "times": "3/4", "rev-vdW-DF2": [-1.01, 0.27, 10.5, 10.8, 11.0], "r²SCAN+rVV10": [-1.18, 0.26, 10.6, 10.9, 11.1], "optB88-vdW": [-0.87, 0.32, 9.9, 10.3, 10.6], "RPBE": [-0.85, 0.33, 9.9, 10.3, 10.6], "bonds_at_the_saddle": "C–H 1.26 Å", "log10_prefactor": 13.2}, {"step": "CO* → CO(g)", "times": "3/4", "rev-vdW-DF2": [1.92, 1.92, -3.7, -0.2, 2.2], "r²SCAN+rVV10": [2.15, 2.15, -6.1, -2.2, 0.5], "optB88-vdW": [1.82, 1.82, -2.6, 0.7, 2.9], "RPBE": [1.41, 1.41, 1.8, 4.3, 6.0], "log10_prefactor": 16.7}, {"step": "C* + H* → CH*", "times": "3/4", "rev-vdW-DF2": [-0.46, 0.75, 5.0, 6.4, 7.4], "r²SCAN+rVV10": [-0.29, 0.81, 4.3, 5.8, 6.9], "optB88-vdW": [-0.55, 0.75, 4.9, 6.4, 7.4], "RPBE": [-0.61, 0.75, 4.9, 6.4, 7.4], "bonds_at_the_saddle": "C–H 1.54 Å", "log10_prefactor": 13.0}, {"step": "CH* + C* → CHC*", "times": "3/4", "values": "as above"}, {"step": "CHC* + H* → C2H2*", "times": "3/4", "values": "as above"}, {"step": "C2H2* → C2H2(g)", "times": "3/2", "rev-vdW-DF2": [2.7, 2.7, -10.9, -6.0, -2.6], "r²SCAN+rVV10": [3.07, 3.07, -14.9, -9.3, -5.4], "optB88-vdW": [2.54, 2.54, -9.2, -4.6, -1.4], "RPBE": [1.91, 1.91, -2.5, 0.9, 3.3], "log10_prefactor": 17.7}]}]}, "competing_reactions": {"fastest_steps_of_each_reactant_and_ligand": {"Pt(MeCp)(CH3)3*": [{"step": "Pt(MeCp)(CH3)3* → Pt(CH3)3* + (MeCp)*", "values": "as above"}, {"step": "Pt(MeCp)(CH3)3* + H* → Pt(CH3)3* + MeCpH*", "note": "Its top isn't a converged saddle, but is held where a learned potential's was.", "rev-vdW-DF2": [-2.1, 5.7, 7.1, 8.0], "r²SCAN+rVV10": [-2.27, 0.72, 6.2, 7.4, 8.3], "optB88-vdW": [-2.15, 0.8, 5.3, 6.7, 7.7], "RPBE": [-1.64, 1.05, 2.6, 4.5, 5.8], "log10_prefactor": 13.8}, {"step": "Pt(MeCp)(CH3)3* → Pt(cyclo[C(CH2)CHCHCHCH])(CH3)3* + H*", "rev-vdW-DF2": [-1.36, 0.82, 5.7, 7.0, 8.0], "r²SCAN+rVV10": [-1.67, 0.84, 5.5, 6.9, 7.9], "optB88-vdW": [-1.22, 0.84, 5.5, 6.9, 7.8], "RPBE": [-0.23, 0.97, 4.1, 5.7, 6.9], "bonds_at_the_saddle": "C–H 1.68 Å", "log10_prefactor": 14.3}, {"step": "Pt(MeCp)(CH3)3* → Pt(MeCp)(CH3)3(g)", "rev-vdW-DF2": [1.46, 1.46, 3.3, 6.0, 7.8], "r²SCAN+rVV10": [1.87, 1.87, -0.9, 2.5, 4.8], "optB88-vdW": [1.49, 1.49, 3.1, 5.8, 7.6], "RPBE": [-0.25, 0.0, 13.0, 13.1, 13.1], "log10_prefactor": 18.9}], "HCHO*": [{"step": "HCHO* → HCO* + H*", "values": "as above"}, {"step": "HCHO* → HCHO(g)", "rev-vdW-DF2": [0.72, 0.72, 10.7, 11.8, 12.5], "r²SCAN+rVV10": [1.04, 1.04, 7.2, 8.9, 10.1], "optB88-vdW": [0.66, 0.66, 11.2, 12.2, 12.9], "RPBE": [-0.12, 0.0, 13.0, 13.1, 13.1], "log10_prefactor": 18.1}, {"step": "HCHO* → CH2* + O*", "rev-vdW-DF2": [0.19, 1.49, -2.0, 0.7, 2.6], "r²SCAN+rVV10": [0.08, 1.54, -2.5, 0.3, 2.2], "optB88-vdW": [0.22, 1.49, -2.0, 0.7, 2.6], "RPBE": [0.25, 1.53, -2.4, 0.4, 2.3], "bonds_at_the_saddle": "C–O 2.24 Å", "log10_prefactor": 13.8}], "CH3*": [{"step": "CH3* → CH2* + H*", "values": "as above"}, {"step": "CH3* → CH3(g)", "rev-vdW-DF2": [2.28, 2.28, -7.2, -3.2, -0.5], "r²SCAN+rVV10": [2.24, 2.24, -6.8, -2.9, -0.2], "optB88-vdW": [2.25, 2.25, -6.9, -3.0, -0.3], "RPBE": [1.75, 1.75, -1.6, 1.4, 3.5], "log10_prefactor": 16.8}], "(MeCp)*": [{"step": "(MeCp)* → cyclo[C(CH2)CHCHCHCH]* + H*", "values": "as above"}]}, "the_precursor_alone": {"about": "One dose and purge of the precursor on the clean face at 400 °C, in rev-vdW-DF2's simulation.", "gases_given_off_less_taken_up_per_nm2": {"H2(g)": 12, "Pt(MeCp)(CH3)3(g)": -2.4, "CH4(g)": 0.35, "cyclo[C(CH2)CHCHCHCH](g)": 0.07}, "left_on_each_nm2": {"CCHCHCHC*": 3.4, "CCHCHC*": 1.1}, "one_of_its_routes": "Pt(MeCp)(CH3)3(g) → Pt(s) + CCHCHCHC* + CCHCHC* + 11/2 H2(g)", "steps": [{"step": "Pt(MeCp)(CH3)3(g) → Pt(MeCp)(CH3)3*", "values": "as above"}, {"step": "Pt(MeCp)(CH3)3* → Pt(CH3)3* + (MeCp)*", "values": "as above"}, {"step": "(MeCp)* → cyclo[C(CH2)CHCHCHCH]* + H*", "values": "as above"}, {"step": "cyclo[C(CH2)CHCHCHCH]* → cyclo[C(CH2)CCHCHCH]* + H*", "rev-vdW-DF2": [0.83, 1.46, -1.2, 1.3, 3.0], "r²SCAN+rVV10": [0.72, 1.42, -0.8, 1.6, 3.3], "optB88-vdW": [0.95, 1.58, -2.5, 0.2, 2.1], "RPBE": [0.94, 1.59, -2.6, 0.1, 2.0], "bonds_at_the_saddle": "C–H 1.69 Å", "log10_prefactor": 14.1}, {"step": "cyclo[C(CH2)CCHCHCH]* → cyclo[C(CH)CCHCHCH]* + H*", "rev-vdW-DF2": [0.31, 0.97, 4.6, 6.2, 7.4], "r²SCAN+rVV10": [0.28, 1.0, 4.3, 5.9, 7.1], "optB88-vdW": [0.33, 0.98, 4.4, 6.1, 7.2], "RPBE": [0.2, 0.88, 5.6, 7.0, 8.0], "bonds_at_the_saddle": "C–H 1.54 Å", "log10_prefactor": 14.7}, {"step": "cyclo[C(CH)CCHCHCH]* → CHCCHCHCHC*", "rev-vdW-DF2": [-0.51, 0.99, 3.4, 5.2, 6.5], "r²SCAN+rVV10": [-0.51, 1.03, 3.0, 4.9, 6.2], "optB88-vdW": [-0.55, 1.01, 3.2, 5.0, 6.3], "RPBE": [-0.69, 0.97, 3.6, 5.4, 6.6], "bonds_at_the_saddle": "C–C 2.02 Å", "log10_prefactor": 13.9}, {"step": "CHCCHCHCHC* → CCHCHCHC* + CH*", "rev-vdW-DF2": [-0.51, 1.11, 1.9, 3.9, 5.3], "r²SCAN+rVV10": [-0.69, 1.06, 2.4, 4.3, 5.6], "optB88-vdW": [-0.43, 1.19, 1.0, 3.2, 4.7], "RPBE": [-0.38, 1.2, 0.9, 3.1, 4.6], "bonds_at_the_saddle": "C–C 1.91 Å", "log10_prefactor": 13.6}, {"step": "Pt(CH3)3* → Pt(CH3)2* + CH3*", "values": "as above"}, {"step": "Pt(CH3)2* → Pt(CH3)* + CH3*", "values": "as above"}, {"step": "Pt(CH3)* → Pt* + CH3*", "values": "as above"}, {"step": "CH3* → CH2* + H*", "times": "3", "values": "as above"}, {"step": "CH2* → CH* + H*", "times": "3", "values": "as above"}, {"step": "CH* → C* + H*", "times": "3", "values": "as above"}, {"step": "CH* + C* → CHC*", "values": "as above"}, {"step": "CHC* + H* → C2H2*", "values": "as above"}, {"step": "C2H2* + C* → CHCHC*", "values": "as above"}, {"step": "CHCHC* + C* → CCHCHC*", "values": "as above"}, {"step": "2 H* → H2*, with no saddle by assumption", "times": "11/2", "values": "as above"}, {"step": "H2* → H2(g)", "times": "11/2", "values": "as above"}, {"step": "Pt* → Pt(s)", "values": "as above"}]}, "by_thermodynamics": {"about": "Each reactant's most favourable overall reaction by itself or with the film, whatever its rate, among the calculated solids and this network's gases, by rev-vdW-DF2's free energy at 300 °C.", "Pt(MeCp)(CH3)3": {"reaction": "Pt(MeCp)(CH3)3(g) → Pt(s) + 5 C(s) + 4 CH4(g)", "electronic energy, and free energy at 200, 300 and 400 °C with each gas at 1 bar, in eV": {"rev-vdW-DF2": [-4.86, -6.52, -6.84, -7.13], "r²SCAN+rVV10": [-4.99, -6.66, -6.97, -7.27], "optB88-vdW": [-4.93, -6.59, -6.9, -7.2], "RPBE": [-4.33, -6.0, -6.31, -6.61]}, "agreement": "The functionals agree on the sign at 300 °C, where they differ by up to 0.66 eV, or 10% of its mean size."}, "HCHO": {"reaction": "HCHO(g) → 1/2 CO2(g) + 1/2 CH4(g)", "electronic energy, and free energy at 200, 300 and 400 °C with each gas at 1 bar, in eV": {"rev-vdW-DF2": [-1.35, -1.21, -1.19, -1.17], "r²SCAN+rVV10": [-1.45, -1.31, -1.29, -1.28], "optB88-vdW": [-1.33, -1.19, -1.17, -1.15], "RPBE": [-1.36, -1.22, -1.21, -1.19]}, "agreement": "The functionals agree on the sign at 300 °C, where they differ by up to 0.12 eV, or 10% of its mean size."}}, "decomposition_in_the_gas": {"method": "Single points in Gaussian bases in our DFT code, on PBE0-D3(BJ) structures, for the single steps that a search with the learned potential OrbMol-v2 found likeliest. Saddles have transition-state theory's rates, and bonds that break without one a ceiling, from rejoining at every collision. The rates are for 10 Pa of the vapour in 100 Pa of N2, and are forward ones alone, so less is lost where the products rejoin. Surfaces, chains and routes of several steps aren't counted, and can be far faster. Against 5 measured rates of silanes' and aluminium alkyls' eliminations at high pressure, the rates were off by a mean factor of 18.1 in ωB97M-V, 19.8 in PBE0-D3(BJ) and 86.0 in r²SCAN-D4. As free-energy barriers, in ωB97M-V, 8 differences between them of over 0.2 eV (0.68 on average) were 29% off, and 100% had the right sign. So ωB97M-V missed our pass mark (tenfold, with differences under 50% off and 85% right in sign). No transition metal's rate was checked, nor the slowing at low pressure. These rates aren't in the simulation.", "Pt(MeCp)(CH3)3": {"fastest_at_400_°C": "Pt(MeCp)(CH3)3 → Pt(MeCp)(CH3)2 + CH3", "doubts": ["The total lacks Pt(MeCp)(CH3)3 → Pt(MeCp)(CH2)(CH3) + CH4, which has no rate but may be faster."], "log10 of a ceiling on the calculated channels' forward rate per second at 200, 300 and 400 °C": {"ωB97M-V": [-5.0, -0.8, 2.1], "PBE0-D3(BJ)": [-4.4, -0.4, 2.5], "r²SCAN-D4": [-3.2, 0.7, 3.4], "ωB97M(2)": [-6.5, -2.1, 1.0], "CCSD(T)": [-6.0, -1.7, 1.4]}}, "HCHO": {"fastest_at_400_°C": "HCHO → CO + H2", "log10 of the calculated channels' forward rate per second at 200, 300 and 400 °C": {"ωB97M-V": [-27.2, -20.6, -16.0], "PBE0-D3(BJ)": [-26.6, -20.1, -15.5], "r²SCAN-D4": [-25.1, -18.9, -14.5], "ωB97M(2)": [-28.1, -21.3, -16.5], "CCSD(T)": [-27.1, -20.5, -15.9]}}}}, "simulated_growth": {"about": "Simulated every 25 °C. Growth is the metal's atoms a nm² in the last cycle, and counts from 0.15. It's unlimited, as in chemical vapour deposition, if it's over 30 or if a dose of the precursor by itself still deposits over a quarter as much after 200 to 1,900 s of it, on the shared steps, which lack any traps or routes that this cycle's add. That deposit may then still be changing, by tenfold or more. What one reactant deposits otherwise is named at about that share, and etching is a net loss of the metal. Such rates assume an endless supply of gas. Self-limited growth needn't be saturated, since the cycle may clear the residues that stop a reactant by itself. A window is where growth is self-limited, the metal's share of the deposit is within 9 at.% of the film's, the precursor doesn't go on depositing with its residues, and no foreign solid is named. One is named only if it's favoured at the end of every dose (in unlimited growth, of the precursor's), among the elements and the incomplete set of compounds, nearly all binary, that were calculated. The face also has to hold over one atom a nm² of each of its foreign elements, even if only in whole ligands, so a solid may be favoured within a window too. Of several, the one that gains most for each of its atoms is named, though another may be more stable. All four functionals put every checked deposition from a halide, a carbonyl or RuO4 too far uphill, by about half of its enthalpy's mean size, so a lack of growth, or etching, may be false even where they agree.", "doubt": "The precursor's carbon has no sink in the model's main runs, so any that stays shuts the face, and limits the growth by assumption. A lack of deposition by the precursor alone, or a window's upper end, is therefore no sign that it's stable. In the other limit, if its carbon can also become graphite with no barrier, which may be too easy, the precursor alone first goes on depositing at 425 °C in rev-vdW-DF2. Only bare C atoms and chains become graphite, so any other fragments can jam the face, and delay that by over 100 K.", "rev-vdW-DF2": {"outcomes": {"50 to 550 °C": "no growth of Pt, with solid C favoured", "575 to 650 °C": "self-limited growth, with solid C favoured"}, "°C": [100, 150, 200, 250, 300, 350, 400], "Pt in a cycle": [0.038, 0.036, 0, 0, 0, 0, 0], "Pt from the precursor alone, with no sink for its carbon": [0, 0.0052, 0, 0, 0, 0, 0], "Pt from the precursor alone, if its residues can form solids, and its carbon graphite, with no barrier": [0.006, 0.0087, 0, 0, 0, 0, 0.029], "still_changing_in_the_last_cycle": "175 °C", "earlier_cycles_that_did_grow_where_the_last_doesn't,_if_ten_or_more": {"125 °C": 13, "150 °C": 12, "175 °C": 17}, "C left in broken ligands by its first dose": [10, 10, 12, 17, 20, 20, 21], "at_400_°C_where_the_cycles_give_no_growth": {"left_on_each_nm2": {"CCHCHCHC*": 4.3, "CCHCHC*": 0.17}, "most_limiting_step": "None was found within a few cycles, but making C2H2* → C2H2(g) ten times faster both ways helps later. Over the last 20 of 200 more cycles the mean growth is 0.00057 with that haste, and 0.0003 without. No other step was followed so long."}}, "r²SCAN+rVV10": {"outcomes": {"50 to 600 °C": "no growth of Pt, with solid C favoured", "625 to 650 °C": "self-limited growth, with solid C favoured"}, "°C": [100, 150, 200, 250, 300, 350, 400], "Pt in a cycle": [0.015, 0.036, 0, 0, 0, 0, 0], "Pt from the precursor alone, with no sink for its carbon": [0, 0, 0, 0, 0, 0, 0], "Pt from the precursor alone, if its residues can form solids, and its carbon graphite, with no barrier": [0.011, 0.0058, 0, 0, 0, 0, 0], "still_changing_in_the_last_cycle": "150 °C", "earlier_cycles_that_did_grow_where_the_last_doesn't,_if_ten_or_more": {"150 °C": 25, "175 °C": 17}, "C left in broken ligands by its first dose": [11, 11, 13, 16, 20, 20, 20], "at_400_°C_where_the_cycles_give_no_growth": {"left_on_each_nm2": {"CCHCHCHC*": 3.4, "CCHCHC*": 1.1}, "most_limiting_step": "The face is still slowly filling with C, of which the doses remove less than they bring."}}, "optB88-vdW": {"outcomes": {"50 to 500 °C": "no growth of Pt, with solid C favoured", "525 to 650 °C": "self-limited growth, with solid C favoured"}, "°C": [100, 150, 200, 250, 300, 350, 400], "Pt in a cycle": [0, 0.0092, 0, 0, 0, 0, 0], "Pt from the precursor alone, with no sink for its carbon": [0.0076, 0.014, 0, 0, 0, 0, 0], "Pt from the precursor alone, if its residues can form solids, and its carbon graphite, with no barrier": [0.0076, 0.015, 0.0089, 0.044, 0.026, 0.029, 1.4], "still_changing_in_the_last_cycle": "75 °C", "earlier_cycles_that_did_grow_where_the_last_doesn't,_if_ten_or_more": {"100 °C": 11, "175 °C": 11, "200 °C": 12}, "C left in broken ligands by its first dose": [10, 11, 13, 14, 20, 21, 22], "at_400_°C_where_the_cycles_give_no_growth": {"left_on_each_nm2": {"CCHCHCHC*": 4.5}, "most_limiting_step": "Pt(MeCp)(CH3)3* → Pt(CH3)3* + (MeCp)*, in the dose and purge of Pt(MeCp)(CH3)3. Its barrier on the bare face is 0.44 eV. Made ten times faster both ways, it raises the growth a few cycles later from 0.00087 to 0.0073, the most of 23 tried that pile up no residue. Over the last 20 of 200 more cycles the mean growth is 0.0032 with that haste, and 0.00063 without."}}, "RPBE": {"outcomes": {"50 to 650 °C": "no growth of Pt"}, "°C": [100, 150, 200, 250, 300, 350, 400], "Pt in a cycle": [0, 0, 0, 0, 0, 0, 0], "Pt from the precursor alone, with no sink for its carbon": [0, 0, 0, 0, 0, 0, 0], "Pt from the precursor alone, if its residues can form solids, and its carbon graphite, with no barrier": [0, 0, 0, 0, 0, 0, 0], "C left in broken ligands by its first dose": [0, 0, 0, 0, 0, 0, 0], "at_400_°C_where_the_cycles_give_no_growth": {"left_on_each_nm2": {}, "most_limiting_step": "Pt(MeCp)(CH3)3* → Pt(MeCp)(CH3)2* + CH3*, in the dose and purge of Pt(MeCp)(CH3)3. Its barrier on the bare face is 0.32 eV. Made ten times faster both ways, it raises the growth a few cycles later from 8.3e-07 to 7.7e-06, the most of 24 tried that pile up no residue. Over the last 20 of 200 more cycles the mean growth is 7.7e-06 with that haste, and 8.3e-07 without."}}, "rev-vdW-DF2, if every adsorbate crowds every other": {"50 to 550 °C": "no growth of Pt, with solid C favoured", "575 to 650 °C": "self-limited growth, with solid C favoured"}}, "one_simulated_cycle": {"about": "Cycle 6 of rev-vdW-DF2's simulation at 575 °C, on each nm². Only the largest amounts are given.", "doses": [{"dose": "Pt(MeCp)(CH3)3", "gases_given_off_less_taken_up": {"H2(g)": 1.1, "Pt(MeCp)(CH3)3(g)": -0.27, "cyclo[C(CH2)CHCHCHCH](g)": 0.2, "C2H2(g)": 0.022}, "left_after_its_purge": {"CCHCHCHC*": 2.3, "CCHCHC*": 1.9, "C*": 0.22}}, {"dose": "HCHO", "gases_given_off_less_taken_up": {"HCHO(g)": -94000, "CO(g)": 94000, "H2(g)": 94000, "C2H2(g)": 0.57}, "left_after_its_purge": {"CCHCHC*": 2.0, "CCHCHCHC*": 1.9, "C*": 0.47}}]}, "simulated_window_up_to_400_°C": {"rev-vdW-DF2": "none", "r²SCAN+rVV10": "none", "optB88-vdW": "none", "RPBE": "none", "agreement": "No functional has one.", "rev-vdW-DF2, if every adsorbate crowds every other": "none", "rev-vdW-DF2, if the steps whose tops weren't found have no barrier": "none"}}